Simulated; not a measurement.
{"formula": "FeRh3Ir12", "space_group": "P4/mmm", "property": "Bader charges", "method": {"name": "r²SCAN, with Bader's analysis of the density", "program": "our DFT code", "known_error": "In our tests on over 100 crystals, our DFT code's and VASP's mean charges of an element differed by 0.01 e in the median, and by about 0.3 e at most, in perchlorates, where our DFT code's match a calculation with all the electrons."}, "notes": ["Sites are numbered by element in the order of the structure's list, and are given only where an element's atoms differ by 0.05 e or more.", "A Bader charge is not an oxidation state: in a salt it's usually smaller, and in an alloy it also counts how the atoms share the space.", "Our own script averages the atoms' charges, and gives any maximum of the density on a bond between two like atoms of a non-metal or metalloid to those atoms.", "Electrons between the atoms, as in an electride, count as an atom's unless the density has a maximum there.", "The values leave out spin–orbit coupling.", "The remaining notes are on the crystal's structure and ground state.", "r²SCAN puts the magnetic metals Cr, Fe and Co too low in energy beside many of their compounds, so one that has been made can seem unstable, most of all where that element is among its competing phases.", "r²SCAN can give a metal moments that are too large, or that the real one lacks, and can choose the wrong order."], "values": {"mean_charges_e": {"Fe": 0.9, "Rh": 0.17, "Ir": -0.12}, "charges_of_unlike_sites_e": {"Ir1": -0.27, "Ir2": -0.05, "Ir3": -0.07, "Ir4": -0.18, "Ir5": -0.05}, "mean_basin_volumes_Å3": {"Fe": 9.1, "Rh": 12.6, "Ir": 14.8}}, "structure": {"cell": {"a": 3.826, "c": 15.303}, "sites": [["Fe", "1a", 0, 0, 0], ["Rh", "1b", 0, 0, 0.5], ["Rh", "2g", 0, 0, 0.2501], ["Ir", "1c", 0.5, 0.5, 0], ["Ir", "1d", 0.5, 0.5, 0.5], ["Ir", "2h", 0.5, 0.5, 0.2491], ["Ir", "4i", 0, 0.5, 0.1238], ["Ir", "4i", 0, 0.5, 0.3743]], "relaxed_in": "r²SCAN", "starting_structure": "a calculated one from the Alexandria database"}, "ground_state": {"method": "r²SCAN", "program": "our DFT code", "energy_above_hull_meV_per_atom": 20, "magnetic_order": "antiferromagnetic"}, "run_times": {"this_property": ["Our DFT code, r²SCAN single point with Bader charges (32 atoms, 360 k-points, spin-polarised): 4.7 min on 16 vCPUs (Intel Xeon)."]}}